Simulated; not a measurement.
{"step": "Rh(Me-amd)* → Rh* + Me-amd*", "abbreviations": {"Me-amd": "N,N'-dimethylacetamidinate, C4H9N2"}, "face": "Rh(111)", "about": "Part of a network of reactions for the thermal atomic layer deposition of Rh on itself. The slab was cut from the crystal at rev-vdW-DF2's lattice (a = 3.811 Å), and is 6.6 Å thick, with its lowest 50% of atoms held. In rev-vdW-DF2's tests of this slab with Cl, CO and an adatom, a finer k-mesh than the energies' moved an energy of adsorption by up to 0.01 eV (0.6%), a wider cell (where the site was the same) by 0.04 eV (2.1%), and more held layers by 0.06 eV (3.0%), where the percentages are of those energies' mean size. The clean slab has no moment in rev-vdW-DF2, but r²SCAN+rVV10 has a magnetic state that is 3 meV an atom lower, which isn't used.", "method": "Plane-wave PAW DFT in our DFT code. rev-vdW-DF2 made the structures and vibrations, from starts that learned potentials proposed, and r²SCAN+rVV10, optB88-vdW and RPBE are single points on those structures. optB88-vdW is close kin to rev-vdW-DF2, so their agreement shows little, and RPBE has no dispersion, so it binds large fragments too weakly. A star marks what is adsorbed. Each fragment is alone in its cell on a clean face, where a film that grows is crowded and rough. Energies are electronic, with no zero-point energy unless they say so. The slab is Rh64, with its lowest 32 atoms held, in a cell of 1.01 nm² by 25 Å, with a dipole correction. Its k-mesh is 2×2 shifted for structures and 3×3 shifted for energies, which are extrapolated from a Gaussian smearing of 0.2 eV. Each energy had a search for lower electronic states. rev-vdW-DF2's also tested for a magnet, and the other methods have spin only where it found one. Wavenumbers are with the slab held still, so by the reduced mass the stretch of a bond to one of its atoms is too low, by up to about half where that atom is much the lighter. Reactants and products are each at their lowest found, and apart, from runs that aren't among those timed here. Atoms count as bonded within 1.22 times the sum of their covalent radii plus 0.1 Å, and hollows of different stacking aren't told apart.", "search": "The learned potential PET-MAD began 32 scans, and refined the lowest, which it also tried at 24 other places. Another learned potential climbed from 32 copies of the lowest tops. DFT tried 2 of the lowest paths, and a lower one may exist. Moves between sites and conformers are taken to be faster than the step. One calculator jumped between all these structures, which is the likely cause of any warning on its trajectory's energy.", "known_errors": ["Against 15 barriers of small molecules on Ru, Rh, Ir and NiAl, derived from measurements (three are those of functionals that match molecular beams, one of them RPBE), the mean absolute error was 0.41 eV (46% of the mean size) in rev-vdW-DF2, 0.50 (55%) in r²SCAN+rVV10, 0.35 (39%) in optB88-vdW and 0.16 (18%) in RPBE. On average rev-vdW-DF2 put the 7 from the gas 0.56 eV (77%) too low, the 5 splittings on the surface 0.29 eV (31%) too low and the 3 recombinations 0.28 eV (22%) too high. In rev-vdW-DF2, 29 differences between them of over 0.2 eV (0.87 on average) were 58% off, and 86% had the right sign. So rev-vdW-DF2 missed our pass mark (0.2 eV and 25%, with differences under 50% off and 85% right in sign). RPBE met it. Trends between faces are barely tested. No measured case had a halogen, a precursor or a large ligand, or was on Mo or a silicide.", "In all 26 whole reactions that were checked against tabulated enthalpies (of metal halides, carbonyls and RuO₄), all four methods put the way from the gaseous precursor to the film too far uphill, by a mean 1.6 to 1.9 eV a molecule (47% to 57% of the mean size). Their spread doesn't show this error, and how it's shared among the steps is unknown.", "A random 162 steps were searched again on PET-MAD alone, about three times as hard and from another seed. In rev-vdW-DF2 its top was over 0.1 eV lower (about 14% of a typical barrier) in 24, and that much higher in 11. Only 10 of the lower ones were converged saddles that lead to the products, and those were at most 0.5 eV lower.", "As a test of the program alone, VASP made r²SCAN+rVV10 single points on the same structures for 1099 steps of smaller fragments without spin. Its barriers differed from our DFT code's by a mean 0.004 eV (0.6% of their mean size), and by at most 0.03."], "outcome": "The top is a saddle that was converged on DFT's forces, with a negative curvature along its mode. DFT relaxations from its two sides gave the structures before and after it. Those could stop at 0.05 eV/Å, so either may be a shelf and no true minimum.", "top_above_the_reactants_eV": {"rev-vdW-DF2": 0.12, "r²SCAN+rVV10": 0.14, "optB88-vdW": 0.1, "RPBE": 0.05, "range": "0.09 eV, 88% of their mean size (0.04 eV without RPBE)"}, "reaction_energy_eV": {"rev-vdW-DF2": 0.04, "r²SCAN+rVV10": 0.08, "optB88-vdW": 0.03, "RPBE": -0.14, "range": "0.22 eV, of values near zero (0.05 eV without RPBE)", "signs": "differ, but only by RPBE's"}, "rates": {"about": "By transition-state theory, at kT/h over the highest in free energy of the top and the two sides, with no tunnelling, diffusion or count of equivalent paths. Where two fragments meet, a constant is per site, and is to be multiplied by both coverages. The adsorbate's atoms vibrate harmonically on a rigid slab, with imaginary modes and those under 50 cm⁻¹ raised to that, which understates the entropy of what is loosely bound.", "°C": [200, 300, 400], "forward": {"rev-vdW-DF2_zero_point_change_to_the_top_eV": -0.02, "rev-vdW-DF2_prefactor_over_the_top_at_300_°C_per_s": "6.3e+12", "log10_rate_constant_per_s": {"rev-vdW-DF2": [11.7, 11.9, 12.0], "r²SCAN+rVV10": [11.4, 11.7, 11.9], "optB88-vdW": [11.9, 12.1, 12.2], "RPBE": [12.4, 12.5, 12.6], "range": [1.0, 0.8, 0.7], "range_without_RPBE": [0.5, 0.4, 0.3]}}, "backward": {"rev-vdW-DF2_zero_point_change_to_the_top_eV": -0.01, "rev-vdW-DF2_prefactor_over_the_top_at_300_°C_per_s": "1.6e+12", "log10_rate_constant_per_s": {"rev-vdW-DF2": [11.4, 11.5, 11.7], "r²SCAN+rVV10": [11.6, 11.7, 11.8], "optB88-vdW": [11.6, 11.7, 11.8], "RPBE": [10.3, 10.6, 10.9], "range": [1.3, 1.1, 0.9], "range_without_RPBE": [0.2, 0.2, 0.1]}}}, "in_rev-vdW-DF2": {"apart": {"Rh(Me-amd)*": "Rh to 4 Rh; N to 1 Rh (×2)", "Rh*": "Rh to 3 Rh", "Me-amd*": "N to 1 Rh (×2)"}, "along_the_path": {"before": {"eV_against_the_top_on_the_structures_mesh": -0.16, "parting_Rh1–N6_Å": 2.12, "bonded": "Rh to 3 Rh; N to 1 Rh (×2)"}, "top": {"eV_against_the_top_on_the_structures_mesh": 0.0, "parting_Rh1–N6_Å": 2.93, "bonded": "Rh to 3 Rh; N to 1 Rh (×2)"}, "after": {"eV_against_the_top_on_the_structures_mesh": 0.0, "parting_Rh1–N6_Å": 3.12, "bonded": "Rh to 3 Rh; N to 1 Rh (×2)"}}, "at_the_top": {"bonds_to_the_slab_Å": {"Rh1–Rh(s)": [2.45, 2.46, 2.5], "N6–Rh(s)": [2.06], "N12–Rh(s)": [2.05]}, "own_bonds_Å": {"C2–N6": 1.47, "N6–C7": 1.35, "C7–C8": 1.51, "C7–N12": 1.33, "N12–C13": 1.46}, "bader_charge_e": -0.26, "bader_charges_e": {"Rh1": 0.01, "C2": 0.32, "N6": -1.03, "C7": 1.01, "C8": 0.02, "N12": -1.05, "C13": 0.32}, "work_function_eV": {"clean": 5.43, "with_it": 3.9}, "d_band_centre_of_the_bonded_atoms_when_clean_eV": -1.77, "largest_move_of_a_slab_atom_Å": 0.12, "wavenumbers_cm-1": "16 51 74 90 94 99 121 172 186 199 232 245 257 281 373 438 517 533 619 807 958 999 1016 1062 1071 1090 1120 1128 1338 1354 1363 1390 1403 1412 1416 1418 1434 1455 1480 2876 2878 2930 2933 2950 2955 2967 3011 3081", "structure_Å": "Rh1 0.00 0.00 1.89; C2 -1.09 -3.12 2.92; H3 -1.28 -4.19 3.11; H4 -1.09 -2.58 3.88; H5 -1.93 -2.73 2.33; N6 0.15 -2.92 2.16; C7 1.32 -3.09 2.81; C8 1.29 -3.36 4.30; H9 0.56 -4.15 4.52; H10 0.98 -2.46 4.86; H11 2.26 -3.69 4.68; N12 2.48 -3.05 2.16; C13 3.73 -3.08 2.93; H14 4.55 -2.76 2.27; H15 3.71 -2.38 3.78; H16 3.97 -4.10 3.28; Rh(s) 1.39 -0.70 0.00; Rh(s) -0.03 1.69 0.05; Rh(s) -1.44 -0.72 0.02; Rh(s) -0.01 -3.05 0.12; Rh(s) 2.67 -3.05 0.12"}}, "doubts": ["Some of these results are doubtful; see the notes after them."], "notes_on_the_results": {"doubts": ["On a rigid slab the saddle has no imaginary mode, so its lowest one is left out of the rates."]}, "run_times": ["a search for a fragment's poses with the learned potential PET-MAD (80 atoms): 694 s on 16 vCPUs (AMD EPYC).", "a search for a step's saddles with the learned potential PET-MAD (80 atoms): 974 s on 16 vCPUs (AMD EPYC).", "rev-vdW-DF2 search for a saddle and its ends in our DFT code, with the learned potential PET-MAD choosing the steps, 2 runs (80 atoms): 1,195 to 1,340 s each on 16 vCPUs (Intel Xeon).", "rev-vdW-DF2 relaxation of a slab in our DFT code (64 atoms): 27 s on 16 vCPUs (AMD EPYC).", "rev-vdW-DF2 single point on a slab in our DFT code, with a search for lower electronic states, 3 runs (64 to 80 atoms): 18 to 286 s each on 16 vCPUs (AMD EPYC).", "r²SCAN+rVV10 single point on a slab in our DFT code, with a search for lower electronic states, 2 runs (64 to 80 atoms): 101 to 238 s each on 16 vCPUs (AMD EPYC).", "optB88-vdW single point on a slab in our DFT code, with a search for lower electronic states, 2 runs (64 to 80 atoms): 40 to 43 s each on 16 vCPUs (AMD EPYC).", "RPBE single point on a slab in our DFT code, with a search for lower electronic states, 2 runs (64 to 80 atoms): 29 to 41 s each on 16 vCPUs (AMD EPYC).", "searches for saddles and their ends with a learned potential, and not DFT (80 atoms): 22 s on one shared H100.", "rev-vdW-DF2 force constants of an adsorbate by finite differences in our DFT code, 3 runs (80 atoms): 481 to 1,085 s each on 16 vCPUs (AMD EPYC, Intel Xeon)."]}